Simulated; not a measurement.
{"formula": "Ba2Zn2SnGe", "space_group": "P-6m2", "property": "band gap", "method": {"name": "HSE06, without phonons or spin–orbit coupling, but for the values that name the coupling", "program": "dft", "known_error": "In our tests HSE06 closed several narrow gaps, of up to 0.3 eV, and an optical one of 0.75 eV. A zero can also be false where the real crystal has a lower symmetry."}, "values": {"band_gap_eV": 0.0, "band_gap_with_spin_orbit_eV": 0.0}, "structure": {"cell": {"a": 4.563, "c": 9.891}, "sites": [["Ba", "2g", 0, 0, 0.241], ["Zn", "1c", "1/3", "2/3", 0], ["Zn", "1f", "2/3", "1/3", 0.5], ["Sn", "1d", "1/3", "2/3", 0.5], ["Ge", "1e", "2/3", "1/3", 0]], "relaxed_in": "r²SCAN", "starting_structure": "a calculated one from the Open Quantum Materials Database"}, "ground_state": {"method": "r²SCAN", "program": "dft", "energy_above_hull_meV_per_atom": 14, "band_gap_eV": 0.0, "band_gap_with_spin_orbit_eV": 0.0, "magnetic_order": "none"}, "notes_on_the_results": {"notes": ["The valence and conduction bands overlap, by at least 0.60 eV.", "When HSE06 is made self-consistent with spin–orbit coupling, any gap is still under 0.05 eV."]}, "run_times": {"this_property": ["HSE06 single point with band energies (6 atoms, 108 k-points, bands at 5 k-points): 32 s on 16 vCPUs (Intel Xeon).", "HSE06+SOC single point (6 atoms, 108 k-points): 2.2 min on 16 vCPUs (Intel Xeon).", "Together these used 45 vCPU-minutes."]}}